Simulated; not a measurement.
{"formula": "Y6Rh2Ga", "space_group": "Immm", "property": "Bader charges", "method": {"name": "r²SCAN, with Bader's analysis of the density", "program": "our DFT code", "known_error": "In our tests on over 100 crystals, our DFT code's and VASP's mean charges of an element differed by 0.01 e in the median, and by about 0.3 e at most, in perchlorates, where our DFT code's match a calculation with all the electrons."}, "notes": ["Sites are numbered by element in the order of the structure's list, and are given only where an element's atoms differ by 0.05 e or more.", "A Bader charge is not an oxidation state: in a salt it's usually smaller, and in an alloy it also counts how the atoms share the space.", "Our own script averages the atoms' charges, and gives any maximum of the density on a bond between two like atoms of a non-metal or metalloid to those atoms.", "Electrons between the atoms, as in an electride, count as an atom's unless the density has a maximum there."], "structure": {"cell": {"a": 9.353, "b": 9.64, "c": 10.166}, "sites": [["Y", "8l", 0, 0.3053, 0.2388], ["Y", "8m", 0.1915, 0, 0.17], ["Y", "8n", 0.2815, 0.3223, 0], ["Rh", "4g", 0, 0.1675, 0], ["Rh", "4i", 0, 0, 0.3701], ["Ga", "2b", 0, 0.5, 0.5], ["Ga", "2d", 0.5, 0, 0.5]], "relaxed_in": "r²SCAN", "starting_structure": "a calculated one from the Alexandria database"}, "values": {"mean_charges_e": {"Y": 1.16, "Rh": -2.35, "Ga": -2.28}, "charges_of_unlike_sites_e": {"Y1": 0.88, "Y2": 1.28, "Y3": 1.32, "Ga1": -2.48, "Ga2": -2.07}, "mean_basin_volumes_Å3": {"Y": 21.1, "Rh": 31.4, "Ga": 39.4}}, "ground_state": {"method": "r²SCAN", "program": "our DFT code", "energy_above_hull_meV_per_atom": 21, "magnetic_order": "none"}, "run_times": {"this_property": ["Our DFT code, r²SCAN single point with Bader charges (18 atoms, 192 k-points): 19 s on 16 vCPUs (AMD EPYC)."]}}